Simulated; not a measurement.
{"formula": "Sb4Se3S3", "space_group": "Pmc2_1", "property": "point defect", "of": {"defect": "interstitial H"}, "method": {"name": "HSE06 supercell at one k-point, with the atoms held where r²SCAN+rVV10 left them after a search in PBEsol, and corrected for its size", "program": "VASP 6.6.1, with our DFT code for the band gap and the permittivities, and pydefect 0.10.1 for the correction", "known_error": "Hydrogen's levels were 0.09 eV from measured ones on average in eight semiconductors."}, "notes": ["Charges from +1 to −1 were calculated, in a supercell of 60 atoms whose images lie 11.4 Å apart. There, at one mean-value k-point, away from Γ, VASP relaxed twelve defect structures with PBEsol, and then, with r²SCAN+rVV10, the best at each charge that the defect held. A relaxation stops, often at its first step in the second functional, once it is predicted to gain under 4 meV more in the first or 8 meV in the second, and that gain is counted. One that runs out of steps may have up to 50 meV left. The size correction (after Kumagai and Oba) uses a static permittivity of 12 to 130 by axis.", "Only its likeliest places were calculated, so a lower one may have been missed. Only the nearest neighbours are listed, so longer bonds may be left out.", "The remaining notes are on the crystal's structure and ground state.", "Without spin–orbit coupling, a narrow gap in r²SCAN+rVV10 of a compound of Sb, Te, Hg or Tl can be too wide as well as too narrow."], "values": {"host_band_gap_eV": 1.49, "stable_charges": [1, -1], "transition_levels": [{"charges": "+1/-1", "above_valence_band_eV": 1.18, "below_conduction_band_eV": 0.32}]}, "structure": {"cell": {"a": 3.913, "b": 11.407, "c": 11.611}, "sites": [["Sb", "2a", 0, 0.0885, 0], ["Sb", "2a", 0, 0.2937, 0.3222], ["Sb", "2b", 0.5, 0.2098, 0.6225], ["Sb", "2b", 0.5, 0.4212, 0.9395], ["Se", "2a", 0, 0.049, 0.6869], ["Se", "2a", 0, 0.3815, 0.5285], ["Se", "2b", 0.5, 0.1233, 0.4152], ["S", "2a", 0, 0.3099, 0.8472], ["S", "2b", 0.5, 0.1968, 0.0932], ["S", "2b", 0.5, 0.4454, 0.2651]], "relaxed_in": "r²SCAN+rVV10", "starting_structure": "a calculated one from the Materials Project"}, "ground_state": {"method": "r²SCAN+rVV10", "program": "our DFT code", "energy_above_hull_meV_per_atom": 7, "magnetic_order": "none"}, "notes_on_the_results": {"notes": ["VASP then ran HSE06 on two of the defect's structures and on the perfect cell, with the atoms held. Those are the states that were stable in r²SCAN or might become so, and the hybrid hasn't tested any other charge. The valence-band top is the perfect cell's highest level, moved by r²SCAN's step from its k-point to the true top, and the gap of 1.5 eV is HSE06's by our DFT code. These values leave out spin–orbit coupling, which narrows the ground state's gap by 0.05 eV.", "As the Fermi level rises through the gap, the defect's charge goes from +1 to −1. (+1/−1) lies 1.18 eV above the valence-band top and 0.32 eV below the conduction-band bottom. It takes more than one electron at once (negative U), and there the charge 0 lies 0.31 eV higher by a hydrogen-like estimate.", "Counting from the valence-band top, the study from r²SCAN+rVV10's energies, in the same gap, has (+1/−1) at 1.11 eV.", "At a charge of +1, it has 1 S at 1.36 Å. At a charge of −1, it has 1 Sb at 1.77 Å, and one Sb atom has moved 0.9 Å towards it."]}, "run_times": {"this_property": ["Our DFT code, r²SCAN single point, 2 runs (20 atoms): 11 s (20 k-points) and 1.7 min (90 k-points) on 4 vCPUs.", "Our DFT code, r²SCAN single point with band energies, 3 runs (20 atoms): from 8 s (48 k-points, bands at 4 k-points) to 37 s (20 k-points, bands at 60 k-points) on 16 vCPUs, summing to 73 s.", "Our DFT code, r²SCAN single point with band energies (20 atoms, 20 k-points, bands at 13 k-points): 23 s on 4 vCPUs (AMD EPYC 9R45).", "Our DFT code, HSE06 single point with band energies (20 atoms, 32 k-points, bands at 2 k-points): 2.9 min on 32 vCPUs (AMD EPYC).", "Our DFT code, r²SCAN DFPT Γ-point phonons, permittivity and Born charges with their ground state (20 atoms, 40 k-points, 160-point k-mesh for the density and further k-points of its own for the field's response): 13 s on one H100 GPU.", "Our DFT code, r²SCAN DFPT Γ-point phonons with their ground state (20 atoms, 162 k-points): 4.8 min on 16 vCPUs (AMD EPYC).", "pydefect, finite-size charge corrections, 14 runs: 2 to 3 s each on 4 vCPUs, summing to 32 s.", "Its runs, timed or not, include those on the perfect crystal, and the semilocal search for the defect's structures."]}}